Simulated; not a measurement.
{"formula": "Ga2SnBi2", "space_group": "P4/mbm", "property": "plasma frequency and Fermi velocity", "method": {"name": "r²SCAN+rVV10", "program": "The DFT code and BoltzTraP2 26.3.1", "known_error": "In our tests on 28 metals, its plasma frequencies missed the measured ones by 13% in the median and were mostly too high, most of all in the magnets Fe and FeSn, at 1.7 and 2.6 times the measured."}, "notes": ["BoltzTraP2 interpolated the bands from 1332 irreducible k-points. The sums over the Fermi surface are at 300 K, without spin–orbit coupling. The plasma frequency is Drude's, unscreened. All electrons are taken to have one mean free path λ, which isn't calculated. Correlations that make electrons heavier are left out."], "structure": {"cell": {"a": 8.906, "c": 3.364}, "sites": [["Ga", "4g", 0.1065, 0.6065, 0], ["Sn", "2b", 0, 0, 0.5], ["Bi", "4h", 0.3084, 0.8084, 0.5]], "relaxed_in": "r²SCAN+rVV10", "starting_structure": "a calculated one from the Alexandria database"}, "values": {"plasma_frequency_eV": 6.74, "rms_fermi_velocity_1e5_m_per_s": 9.77, "resistivity_times_mean_free_path_1e-16_ohm_m2": 11.2, "lowest_plasma_frequency_eV": 6.18, "highest_plasma_frequency_eV": 7.74, "resistivity_times_mean_free_path_along_best_axis_1e-16_ohm_m2": 8.7, "resistivity_times_mean_free_path_along_worst_axis_1e-16_ohm_m2": 13.1}, "ground_state": {"method": "r²SCAN+rVV10", "program": "dft", "energy_above_hull_meV_per_atom": 206, "magnetic_order": "none"}, "notes_on_the_results": {"notes": ["The plasma frequency is 6.18 eV in the ab plane and 7.74 along c, with a root mean square of 6.74. On their own k-mesh, these sums have 0.49 states per eV and atom at the Fermi level.", "The resistivity times λ is 13.1 × 10⁻¹⁶ Ω m² in the ab plane and 8.70 along c, with a harmonic mean of 11.2."]}, "run_times": {"this_property": ["r²SCAN+rVV10 single point with band energies, 9 runs (10 atoms, 192 k-points): from 8 s (bands at 45 k-points) to 38 s (bands at 1,332 k-points) on 16 vCPUs (AMD EPYC), summing to 2.7 min.", "BoltzTraP2, band interpolation and Boltzmann transport, 5 runs (10 atoms, 9 bands): from 15 s (45 irreducible k-points) to 35 s (1,332 irreducible k-points) on 4 vCPUs (AMD EPYC), summing to 2.0 min.", "Together these used 51 vCPU-minutes."]}}